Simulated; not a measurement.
{"formula": "CaO", "space_group": "Fm-3m", "property": "point defect", "of": {"defect": "interstitial Li"}, "method": {"name": "HSE06 supercell at one k-point, with the atoms held where r²SCAN left them after a search in PBEsol, and corrected for its size", "program": "VASP 6.6.1, with our DFT code for the band gap and the permittivities, and pydefect 0.10.1 for the correction", "known_error": "This sort of defect wasn't checked systematically, but donors' levels deeper than 0.1 eV were 0.3 eV from measured ones on average, and anion vacancies' 0.5 eV."}, "notes": ["Charges from +1 to −1 were calculated, in a supercell of 54 atoms whose images lie 10.2 Å apart. There, at one mean-value k-point, away from Γ, VASP relaxed three defect structures with PBEsol, and then, with r²SCAN, the best at each charge that the defect held. A relaxation stops, often at its first step in the second functional, once it is predicted to gain under 4 meV more in the first or 8 meV in the second, and that gain is counted. One that runs out of steps may have up to 50 meV left. The size correction (after Kumagai and Oba) uses a static permittivity of 14.0.", "Only the nearest neighbours are listed, so longer bonds may be left out.", "The remaining notes are on the crystal's structure and ground state.", "The gap in r²SCAN is typically 20 to 30% too narrow, by our tests."], "caution": "Some of these results are doubtful; see the notes after them.", "structure": {"cell": {"a": 4.795}, "sites": [["Ca", "4a", 0, 0, 0], ["O", "4b", 0.5, 0.5, 0.5]], "relaxed_in": "r²SCAN", "starting_structure": "a measured one from the Crystallography Open Database"}, "values": {"host_band_gap_eV": 5.31, "stable_charges": [1, 0], "transition_levels": [{"charges": "+1/0", "above_valence_band_eV": 5.27, "below_conduction_band_eV": 0.04, "kind": "shallow donor"}]}, "ground_state": {"method": "r²SCAN", "program": "our DFT code", "energy_above_hull_meV_per_atom": 0, "magnetic_order": "none"}, "notes_on_the_results": {"notes": ["VASP then ran HSE06 on two of the defect's structures and on the perfect cell, with the atoms held. Those are the states that were stable in r²SCAN or might become so, and the hybrid hasn't tested any other charge. The valence-band top is the perfect cell's highest level, moved by r²SCAN's step from its k-point to the true top, and the gap of 5.3 eV is HSE06's by our DFT code.", "As the Fermi level rises through the gap, the defect's charge goes from +1 to 0. (+1/0) is shallow: no deeper state of its electron was found, and a hydrogen-like model with a calculated band mass of 0.56 free-electron masses binds it by roughly 0.039 eV. No negative state was found to be stable in the gap.", "Counting from the valence-band top, the study from r²SCAN's energies, in the same gap, has (+1/0) shallow, about 0.039 eV from the conduction-band bottom by a hydrogen-like model.", "At a charge of +1, it has 4 O at 1.95 Å and 4 Ca at 2.29 Å.", "In HSE06 some of the charge is in a band at a charge of 0, so that state is left out.", "These further numbers aren't settled. A state at a charge of 0 isn't counted, since some of the charge is in a band. If it is counted, then by HSE06's own states, at +1 and 0, (+1/0) lies 0.10 eV inside the conduction band. The energy of so spread an electron depends on the cell. At its one k-point, the perfect crystal's lowest empty level lies 0.48 eV above the conduction-band bottom, and the electron gains up to 0.18 eV by exchange with itself.", "A shallow level's depth isn't the hybrid's own, since the model takes its mass and permittivity from the study in r²SCAN. HSE06 often makes so wide a gap too narrow, by a few tenths of an eV or, in the widest, by over 2 eV, so levels may lie further from one edge or both than is given, and one just inside the true gap may be missed."]}, "run_times": {"this_property": ["Our DFT code, r²SCAN single point (2 atoms, 7×7×7 k-mesh): 4 s on 4 vCPUs (Intel Xeon).", "Our DFT code, HSE06 single point (2 atoms, 6×6×6 k-mesh): 2 s on 16 vCPUs (Intel Xeon).", "Our DFT code, r²SCAN single point with band energies (2 atoms, 9×9×9 k-mesh, bands at 4 k-points): 4 s on 4 vCPUs (Intel Xeon).", "Our DFT code, r²SCAN DFPT Γ-point phonons, permittivity and Born charges with their ground state (2 atoms, 7×7×7 k-mesh, 7×7×7 k-mesh for the density and further k-points of its own for the field's response): 7 s on 4 vCPUs (Intel Xeon).", "pydefect, finite-size charge corrections, 4 runs: 2 s each on 4 vCPUs, summing to 8 s.", "Its runs, timed or not, include those on the perfect crystal, and the semilocal search for the defect's structures."]}}